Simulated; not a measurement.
{"formula": "TeO2", "space_group": "Fdd2", "property": "lattice thermal conductivity", "of": {"temperature_K": 300}, "method": {"name": "the phonons' Boltzmann equation by relaxation times, with three-phonon and isotope scattering, and wave-like tunnelling between branches, on forces from r²SCAN", "program": "The DFT code and phono3py 4.13, with our own scripts for the force constants", "known_error": "In our tests near 300 K, some in PBEsol, crystals that were too anharmonic for this method or had imaginary modes came out at 0.3 to 4 times the measured value."}, "notes": ["Wavevectors q are in the reciprocal axes of the conventional cell.", "The values leave out spin–orbit coupling.", "The remaining notes are on the crystal's structure and ground state.", "The gap in r²SCAN is typically 20 to 30% too narrow, by our tests."], "caution": "Some of these results are doubtful; see the notes after them.", "values": {"conductivity_W_per_m_K": null}, "structure": {"cell": {"a": 8.207, "b": 10.389, "c": 4.496}, "sites": [["Te", "8a", 0, 0, 0], ["O", "16b", 0.1015, 0.1879, 0.9641]], "relaxed_in": "r²SCAN", "starting_structure": "a calculated one from the Alexandria database"}, "ground_state": {"method": "r²SCAN", "program": "dft", "energy_above_hull_meV_per_atom": 15, "magnetic_order": "none"}, "notes_on_the_results": {"notes": ["The conductivity isn't settled, since the fitted force constants give imaginary phonons, among them a long sound wave of 4i cm⁻¹ at q = (0, 0, 1/9) (in the Brillouin zone of Fdd2), moving the atoms mostly along a, with 80% of its kinetic energy on Te and 20% on O, which may be the fit's error or a real instability.", "With the imaginary modes simply left out, phono3py gives 6.5 W/(m K) at 300 K, as a mean over directions, with principal values from 2.3 to 9.8. That is by relaxation times and tunnelling, and without four-phonon scattering. It may be far off, and counts as no value. In our test in DFT, five real crystals with modes of up to 110i cm⁻¹ came out at 0.3 to 1.9 times their measured conductivities.", "A separate calculation of its harmonic spectrum, by frozen waves, found no imaginary mode at its own wavevectors.", "The remaining notes are on the crystal's structure and ground state.", "The crystal lies 15 meV per atom above another structure of this formula, a measured one (COD 1520934) in space group P2_12_12_1.", "Another structure of this formula, a measured one (COD 1530871) in space group P4_32_12, lies 14 meV per atom below the crystal."]}, "run_times": {"this_property": ["Drawing of randomly displaced supercells: 1 s on 4 vCPUs (Intel Xeon).", "r²SCAN single point, 248 runs: from 5 s (18 atoms, 2×2×2 k-mesh) to 22 s (30 atoms, 12 k-points) on 4 vCPUs (AMD EPYC), summing to 49 min.", "r²SCAN DFPT permittivity and Born charges with their ground state (6 atoms, 5×5×5 k-mesh, further k-points of its own for the field's response): 12 s on 4 vCPUs (AMD EPYC).", "phono3py, harmonic phonons, after a fit of force constants to given forces (6 atoms, 1,820 q-points): 39 s on 16 vCPUs (AMD EPYC).", "phono3py, phonon Boltzmann transport by relaxation times with three-phonon scattering, after a fit of force constants to given forces (6 atoms, 1,820 q-points): 3.2 min on 16 vCPUs (Intel Xeon).", "Together these used 4.3 vCPU-hours."]}}